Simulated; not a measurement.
{"formula": "La3ONS2", "space_group": "C2/m", "property": "point defect", "of": {"defect": "S vacancy", "site": ["S", "4i", 0.369, 0, 0.5235]}, "method": {"name": "HSE06 supercell at one k-point, with the atoms held where r²SCAN left them after a search in PBEsol, and corrected for its size", "program": "VASP 6.6.1, with our DFT code for the band gap and the permittivities, and pydefect 0.10.1 for the correction", "known_error": "Seven anion vacancies' levels were 0.5 eV from measured ones on average."}, "notes": ["Only the nearest neighbours are listed, so longer bonds may be left out.", "The remaining notes are on the crystal's structure and ground state.", "The gap in r²SCAN is typically 20 to 30% too narrow, by our tests."], "caution": "Some of these results are doubtful; see the notes after them.", "structure": {"cell": {"a": 15.88, "b": 4.091, "c": 10.07, "beta": 97.78}, "sites": [["La", "4i", 0.0447, 0, 0.2696], ["La", "4i", 0.2014, 0, 0.6706], ["La", "4i", 0.3854, 0, 0.0481], ["O", "4i", 0.4663, 0, 0.8565], ["N", "4i", 0.1013, 0, 0.8105], ["S", "4i", 0.2108, 0, 0.1552], ["S", "4i", 0.369, 0, 0.5235]], "relaxed_in": "r²SCAN", "starting_structure": "a calculated one, made by putting other elements into a structure from the Materials Project or the Crystallography Open Database and relaxing it with the learned potential PET-OMat"}, "values": {"host_band_gap_eV": 2.93, "stable_charges": [2, 1, 0], "further_charges_may_be_stable": true, "transition_levels": [{"charges": "+2/+1", "above_valence_band_eV": 1.73, "below_conduction_band_eV": 1.2}, {"charges": "+1/0", "above_valence_band_eV": 2.64, "below_conduction_band_eV": 0.28}]}, "ground_state": {"method": "r²SCAN", "program": "our DFT code", "energy_above_hull_meV_per_atom": 4, "magnetic_order": "none"}, "notes_on_the_results": {"notes": ["Charges from +2 to 0 were calculated, in a supercell of 56 atoms whose images lie 10.0 Å apart. There, at one mean-value k-point, away from Γ, VASP relaxed seven defect structures with PBEsol, and then, with r²SCAN, the best at each charge that the defect held. A relaxation stops, often at its first step in the second functional, once it is predicted to gain under 4 meV more in the first or 8 meV in the second, and that gain is counted. One that runs out of steps may have up to 50 meV left. The size correction (after Kumagai and Oba) uses a static permittivity of 15.0 to 19.7 by axis. Of two sites it is on the one that is lowest at a charge of +2, by 0.17 eV in PBEsol. Its other charges were started only there, and on another site its levels may differ.", "VASP then ran HSE06 on three of the defect's structures and on the perfect cell, with the atoms held. Those are the states that were stable in r²SCAN or might become so, and the hybrid hasn't tested any other charge. The valence-band top is the perfect cell's highest level, moved by r²SCAN's step from its k-point to the true top, and the gap of 2.9 eV is HSE06's by our DFT code.", "As the Fermi level rises through the gap, the defect's charge goes from +2 to +1, then 0. (+2/+1) lies 1.73 eV above the valence-band top and 1.20 eV below the conduction-band bottom. (+1/0) lies 2.64 eV above the valence-band top and 0.28 eV below the conduction-band bottom. No negative state was found to be stable in the gap.", "Counting from the valence-band top, the study from r²SCAN's energies, in the same gap, has (+2/+1) at 1.73 eV; (+1/0) at 2.68 eV.", "At a charge of +2, one S atom nearby moves 1.0 Å towards the site, and then has 6 La at 3.10 to 3.68 Å, 1 O at 3.67 Å and 2 N at 3.69 Å. At a charge of +1, with one unpaired electron and 71% of the atoms' spin on five La, its 5 nearest La (at first 2.94 to 3.22 Å away) move about 0.05 Å outwards, and its nearest O (at first 3.50 Å away) moves about 0.05 Å inwards. At a charge of 0, its 5 nearest La (at first 2.94 to 3.22 Å away) move by under 0.05 Å on average, and its nearest O (at first 3.50 Å away) moves about 0.05 Å inwards.", "Much of the conduction-band bottom lies on La, whose 4f levels r²SCAN misplaces, so the defect's levels are less sure than usual. No run was made at a negative charge, since the search stops where PBEsol shows no level of the defect's own for more electrons, so such a state isn't ruled out.", "HSE06 often makes so wide a gap too narrow, by a few tenths of an eV or, in the widest, by over 2 eV, so levels may lie further from one edge or both than is given, and one just inside the true gap may be missed."]}, "run_times": {"this_property": ["Our DFT code, r²SCAN single point (14 atoms, 36 k-points): 15 s on 4 vCPUs (Intel Xeon).", "Our DFT code, HSE06 single point with band energies (14 atoms, 36 k-points, bands at 3 k-points): 3.4 min on 16 vCPUs (Intel Xeon).", "Our DFT code, r²SCAN single point with band energies (14 atoms, 60 k-points, bands at 4 k-points): 25 s on 4 vCPUs (Intel Xeon).", "Our DFT code, r²SCAN DFPT Γ-point phonons, permittivity and Born charges with their ground state (14 atoms, 60 k-points, further k-points of its own for the field's response): 52 s on 16 vCPUs (AMD EPYC).", "pydefect, finite-size charge corrections, 9 runs: 2 to 3 s each on 4 vCPUs, summing to 20 s.", "Its runs, timed or not, include those on the perfect crystal, and the semilocal search for the defect's structures."]}}